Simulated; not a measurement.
{"formula": "Ni3P", "space_group": "I-4", "property": "a structure, formation energy and energy above competing phases from up to four learned potentials", "method": {"name": "a look by learned potentials, starting from the crystal as relaxed in r²SCAN", "program": "UPET 0.3.1; MACE 0.3.16; ASE 3.30", "run_in": "the learned potential PET-OMATPES", "as_run": ["Learned potentials relaxed the crystal again, with its symmetry kept, so the structure and all values here come from their relaxations and not from DFT's. They give no moments and no gap. This is PET-OMATPES's structure."], "in_general": "Up to four learned potentials, and not DFT, relax the crystal, its elements and its likeliest competing phases: PET-MAD 1.6 and PET-OMATPES, which learned r²SCAN, and PET-OMat and MACE-MPA-0, which learned PBE. The first that suits it gives the values. None has dispersion or tells magnetic orders apart. For nine in ten dense, nonmagnetic crystals, volume was within 1% of r²SCAN's, and energy above competing phases within 25 meV per atom. ASE relaxes each structure, and our own scripts compare their energies. A gas is taken as a solid, with a fixed correction to r²SCAN's gas in the potentials that learned that functional."}, "notes": ["potential | learned from | space group | volume (Å³ per atom) | formation energy (eV per atom) | height above the lowest mixture (meV per atom) | height above the formula's lowest other listed structure (meV per atom)", "Fixed settings of the potentials' relaxations of a crystal and its competing phases, unless a run says otherwise: BFGS moves the atoms and the cell together, in steps of up to 0.15 Å, until the forces are under 0.003 eV/Å or ten energies in a row lie within 0.04 meV per atom. It stops after 300 steps, or fewer in a cell of over 20 atoms, and has then settled only if its energy moved by under 2 meV per atom in the last fifth of those steps."], "structure": {"cell": {"a": 8.867, "c": 4.328}, "sites": [["Ni", "8g", 0.0328, 0.1344, 0.2264], ["Ni", "8g", 0.0767, 0.6118, 0.0083], ["Ni", "8g", 0.1674, 0.7204, 0.495], ["P", "8g", 0.0488, 0.215, 0.7308]], "relaxed_in": "r²SCAN", "starting_structure": "a measured one from the Crystallography Open Database"}, "values": {"volume_in_a_learned_potential_at_its_own_relaxed_structure_in_Å³_per_atom": 10.62, "formation_energy_in_a_learned_potential_at_its_own_relaxed_structures_in_eV_per_atom": -0.426, "energy_above_competing_phases_in_a_learned_potential_at_its_own_relaxed_structures_in_meV_per_atom": -25}, "notes_on_the_results": {"notes": ["Learned potentials relaxed the crystal again, with its symmetry kept, so the structure and all values here come from their relaxations and not from DFT's. They give no moments and no gap. This is PET-OMATPES's structure.", "Relaxed Ni₃P: space group I-4, 16 atoms in the primitive cell, 10.62 Å³ per atom, 8.10 g/cm³", "{\"group\": \"I-4\", \"cell\": {\"a\": 8.877, \"c\": 4.312}, \"sites\": [[\"Ni\", \"8g\", 0.0318, 0.1345, 0.2276], [\"Ni\", \"8g\", 0.0767, 0.6112, 0.0085], [\"Ni\", \"8g\", 0.1687, 0.7207, 0.497], [\"P\", \"8g\", 0.0479, 0.2151, 0.731]]}", "Neighbours: Ni1 has 4 P at 2.26 to 2.33 Å and 7 Ni at 2.45 to 2.63 Å. Ni2 has 2 P at 2.19 and 2.24 Å and 11 Ni at 2.40 to 2.80 Å. Ni3 has 3 P (1 at 2.19, 1 at 2.24 and 1 at 2.31 Å) and 10 Ni at 2.46 to 2.79 Å. P has 9 Ni at 2.19 to 2.33 Å.", "PET-OMATPES | r²SCAN | I-4 | 10.62 | −0.426 | −25 | −16", "PET-OMat | PBE | I-4 | 10.89 | −0.445 | −27 | −14", "MACE-MPA-0 | PBE | I-4 | 10.97 | −0.445 | −33 | −11", "Each potential's energies are on its own scale. It relaxed the elements too, and the listed phases that were likeliest to compete: 6 compounds of other formulas and one other structure of this formula. In PET-OMATPES the energy above these competing phases is −25 meV per atom, which is the height above the mixture.", "PET-MAD is left out, since it learned from calculations without spin. Given the above, the following numbers count as no result, and can be far off. PET-MAD gave a volume of 10.63 Å³ per atom, a formation energy of −0.532 eV per atom, a height of −30 meV per atom above the lowest mixture and a height of −3 meV per atom above the formula's lowest other listed structure.", "In PET-OMATPES and PET-OMat, the lowest mixture is 85% Ni₁₂P₅ (from the Materials Project, space group I4/m) and 15% elemental Ni (space group Fm-3m), by atoms. In MACE-MPA-0, it is 92% Ni₈P₃ (from the Materials Project, space group R-3c) and 8% elemental Ni (space group Fm-3m), by atoms. In PET-MAD, it is 79% Ni₈P₃ (from the Materials Project, space group R-3c) and 21% Ni₅P (from OQMD, space group C2/m), by atoms. In each potential, the formula's lowest other listed structure is Ni₃P (structure by analogy, space group Pnma).", "Relaxing the crystal took 12 steps in PET-OMATPES (from PET-OMat's result), 15 steps in PET-OMat and 15 steps in MACE-MPA-0."]}, "run_times": {"this_calculation": ["The learned potentials MACE-MPA-0, PET-MAD, PET-OMat and PET-OMATPES, relaxation in each, 12 runs: from 20 s (3 atoms) to 49 s (42 atoms) on 4 vCPUs (AMD EPYC), summing to 6.1 min."]}}